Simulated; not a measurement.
{"formula": "La6CoCl11", "space_group": "P4_2/n", "property": "electric field gradients and quadrupole couplings", "method": {"name": "r²SCAN+rVV10", "program": "dft", "known_error": "In our tests on 74 crystals, 83 quadrupole couplings of various elements lay typically 10% from the measured ones, and within 25% four times in five, though small ones can be far off."}, "notes": ["The gradients are for atoms at rest. Vzz is the tensor's principal value of largest size. A coupling is the size of eQVzz/h, for the isotope's tabulated quadrupole moment Q (Stone, IAEA, INDC(NDS)-0833, 2021). A site's number counts its element's sites in the structure's order.", "The remaining notes are on the crystal's structure and ground state.", "A real form can lie above another if it is made at high pressure or temperature. DFT can also misrank two forms, as r²SCAN puts rutile above anatase, and hcp Co above bcc."], "caution": "Some of these results are doubtful; see the notes after them.", "values": {"sites": {"La1": {"Vzz_1e21_V_per_m2": -6.53, "asymmetry": 0.94, "isotope": "139La", "quadrupole_coupling_size_MHz": 32.5, "highest_NQR_line_MHz": 6.31}, "La2": {"Vzz_1e21_V_per_m2": -10.4, "asymmetry": 0.61, "isotope": "139La", "quadrupole_coupling_size_MHz": 51.6, "highest_NQR_line_MHz": 10.6}, "La3": {"Vzz_1e21_V_per_m2": 10.2, "asymmetry": 0.4, "isotope": "139La", "quadrupole_coupling_size_MHz": 50.9, "highest_NQR_line_MHz": 10.7}, "Co": {"Vzz_1e21_V_per_m2": 21.8, "asymmetry": 0.14, "isotope": "59Co", "quadrupole_coupling_size_MHz": 221, "highest_NQR_line_MHz": 47.3}, "Cl1": {"Vzz_1e21_V_per_m2": -3.81, "asymmetry": 0.73, "Vzz_axis": "along c", "isotope": "35Cl", "quadrupole_coupling_size_MHz": 7.53, "highest_NQR_line_MHz": 4.09}, "Cl2": {"Vzz_1e21_V_per_m2": -4.51, "asymmetry": 0.79, "Vzz_axis": "along c (towards a neighbouring Cl)", "isotope": "35Cl", "quadrupole_coupling_size_MHz": 8.91, "highest_NQR_line_MHz": 4.9}, "Cl3": {"Vzz_1e21_V_per_m2": 4.75, "asymmetry": 0.88, "Vzz_axis": "at right angles to c", "isotope": "35Cl", "quadrupole_coupling_size_MHz": 9.39, "highest_NQR_line_MHz": 5.26}, "Cl4": {"Vzz_1e21_V_per_m2": -1.17, "asymmetry": 0.81, "Vzz_axis": "at 46° to its shortest bond (to La)", "isotope": "35Cl", "quadrupole_coupling_size_MHz": 2.31, "highest_NQR_line_MHz": 1.28}, "Cl5": {"Vzz_1e21_V_per_m2": 3.64, "asymmetry": 0.61, "Vzz_axis": "towards a neighbouring La", "isotope": "35Cl", "quadrupole_coupling_size_MHz": 7.19, "highest_NQR_line_MHz": 3.81}, "Cl6": {"Vzz_1e21_V_per_m2": -4.39, "asymmetry": 0.96, "Vzz_axis": "at 89° to its shortest bond (to La)", "isotope": "35Cl", "quadrupole_coupling_size_MHz": 8.66, "highest_NQR_line_MHz": 4.95}, "Cl7": {"Vzz_1e21_V_per_m2": 4.0, "asymmetry": 0.75, "Vzz_axis": "at 34° to its shortest bond (to La)", "isotope": "35Cl", "quadrupole_coupling_size_MHz": 7.9, "highest_NQR_line_MHz": 4.3}}}, "structure": {"origin_choice": 2, "cell": {"a": 11.34, "c": 14.352}, "sites": [["La", "8g", 0.0024, 0.6382, 0.3729], ["La", "8g", 0.0155, 0.6901, 0.6475], ["La", "8g", 0.0184, 0.2652, 0.9942], ["Co", "4c", 0, 0, 0], ["Cl", "4e", 0.75, 0.25, 0.4247], ["Cl", "4f", 0.25, 0.25, 0.1229], ["Cl", "4f", 0.25, 0.25, 0.6092], ["Cl", "8g", 0.0036, 0.8528, 0.4872], ["Cl", "8g", 0.0091, 0.7964, 0.2016], ["Cl", "8g", 0.0232, 0.0649, 0.2876], ["Cl", "8g", 0.1117, 0.7441, 0.8416]], "relaxed_in": "r²SCAN+rVV10", "starting_structure": "a calculated one from the Materials Project"}, "ground_state": {"method": "r²SCAN+rVV10", "program": "dft", "energy_above_hull_meV_per_atom": 17, "magnetic_order": "none"}, "notes_on_the_results": {"notes": ["By Löwdin's projections, Cl2's p orbital along the axis of Vzz holds 1.87 electrons, and the two across it 1.80 each on average; Cl3's p orbital along the axis of Vzz holds 1.76 electrons, and the two across it 1.85 each on average; Cl6's p orbital along the axis of Vzz holds 1.87 electrons, and the two across it 1.80 each on average. These counts move charge from anions to cations, so they compare only between sites with like neighbours, and to about 0.03 electron. In our tests an imbalance of under 0.2 electron followed the gradient poorly.", "Where the asymmetry is near 1, Vzz's sign and axis say little.", "The remaining notes are on the crystal's structure and ground state.", "The crystal lies 17 meV per atom above another structure of this formula, one built by analogy with a form of Pr₆IrCl₁₁, in space group C2/m.", "At its size, the gap in r²SCAN+rVV10 is typically 20 to 40% too narrow, by our tests, and can be under half the real one."]}, "run_times": {"this_property": ["r²SCAN+rVV10 single point with electric field gradients (72 atoms, 36 k-points): 77 s on 16 vCPUs (Intel Xeon).", "r²SCAN+rVV10 single point (72 atoms, 36 k-points): 2.5 min on 16 vCPUs (Intel Xeon).", "Together these used 60 vCPU-minutes."]}}